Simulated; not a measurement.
{"property": "adsorption energy beyond DFT", "adsorbate": "SiMe3Cl", "adsorbate_name": "chlorotrimethylsilane", "adsorbate_formula": "C3H9ClSi", "surface": "TiN(111), with a full layer of NH in the places of the next N", "series": ["Adsorption of trimethylsilyl compounds, Me3SiX, on TiN(111), with a full layer of NH in the places of the next N, changing the group X", "Adsorption of the methylchlorosilanes on TiN(111), with a full layer of NH in the places of the next N, changing the number of Cl", "Adsorption of SiMe3Cl on NHx-ended nitrides, changing the nitride", "Adsorption of SiMe3Cl on TiN(111), changing how the surface is ended"], "definition": "The energy of the slab with one adsorbate, less those of the relaxed clean slab and the free adsorbate, so that a negative one means binding. It has no zero-point, thermal or spin–orbit term.", "slab": "The slab was cut from the bulk crystal, with 7 atomic layers, of which 4 are Ti. The lowest 3 are held at the bulk's places. A held layer of O covers its back. Its cell has 48 Ti, 48 N, 12 H and 12 O, and one adsorbate on one side, which is 1.08 per nm².", "structures": "A value beyond DFT is from single points on r²SCAN+rVV10's lattice and structures, and not at its own minimum. The structure with the adsorbate is the lowest found in which it stays whole, from poses that learned potentials proposed. No atom of it is within bonding distance of the surface, and it has no ordinary hydrogen bond.", "methods": {"RPA": "Exact exchange and the RPA's correlation on PBEsol's orbitals, with PAW, cutoffs of 570 eV for the orbitals and 200 eV for the response, and the DFT code's own corrections for that cutoff and for the mesh. It takes the whole slab, without spin, in a cell 28 Å high, with a shifted 2×2 mesh, and the free adsorbate in a box. The slab has Fermi–Dirac smearing of 0.1 eV.", "the functionals": "Plane-wave PAW DFT, with a dipole correction and Gaussian smearing of 0.2 eV, extrapolated to none. r²SCAN+rVV10 relaxed the slabs at a cutoff of 570 eV with a shifted 2×2 mesh, and their energies are single points with a shifted 3×3 mesh. rev-vdW-DF2 and vdW-DF2 each relaxed the lowest structure and its references again, with no search of its own (so a looser form may be lower in it) and with the slab scaled to its own lattice, at 510 eV (570 for vdW-DF2). The free adsorbate is in a box, at Γ with 0.01 eV of smearing, relaxed from a conformer that the learned potential OrbMol chose. The DFT code's cutoffs are the middle of a smooth edge, and its single points have its search for lower electronic states. The slab's runs have no spin."}, "known_errors": {"beyond DFT": "This sort of face and adsorbate is unchecked against measurements. In tests of convergence alone, a finer mesh or a higher response cutoff moved the RPA by 0.01 eV (1%) on average.", "the functionals": "This sort of face wasn't checked against measurements. On others r²SCAN+rVV10 mostly bound small adsorbates too strongly, with mean errors of 23% for atoms, radicals and CO on bare metals, 31% for other molecules there and 41% on bare conducting compounds. Against the RPA on its own structures, on Cu, Ru, Mo and TiN, r²SCAN+rVV10 bound molecules more strongly by 0.42 eV on average (44%, in 38 cases), and atoms and radicals by 0.45 eV (12%, in 17). rev-vdW-DF2 did so by 21% and 13%. In 70 random cases, two searches that were at least as thorough as this one differed by over 0.05 eV in five (by up to 1.2 eV, or about 50%), and in a sixth only one of them found a minimum with the molecule whole. So a lower structure is missed in a few per cent or more. In 25 cases, 1.3 to 2 times the area moved the energy by 0.02 eV on average (1%), and 0.19 at most. On ten metallic faces two more held layers moved CO's and O's energies by 0.06 eV on average (2%), and by 0.13 at most."}, "notes": ["The full, ordered layer is an idealised ending."], "adsorption_energy_eV": {"RPA": -0.38, "r²SCAN+rVV10": -0.48, "rev-vdW-DF2": -0.42, "vdW-DF2": -0.44}, "agreement": "All the methods agree on the sign.", "structure": {"about": "In Å, from the slab's nearest atom, with z along the outward normal.", "cell_ang": [[10.347, 0.0, 0.0], [-5.174, 8.961, 0.0], [0.0, 0.0, 31.0]], "adsorbate": ["Si 3.45 0.13 2.92", "C 3.43 0.16 4.78", "H 2.91 1.05 5.13", "H 2.91 -0.71 5.18", "H 4.44 0.17 5.18", "C 1.74 0.02 2.21", "H 1.17 0.92 2.45", "H 1.77 -0.07 1.12", "H 1.20 -0.84 2.61", "C 4.41 1.56 2.22", "H 4.47 1.49 1.13", "H 3.91 2.50 2.46", "H 5.42 1.60 2.62", "Cl 4.46 -1.62 2.36"], "nearest_atoms_of_the_slab": ["H 0.00 0.00 0.00", "H 5.30 3.06 0.00", "H 2.76 -1.61 0.00", "H 5.32 -0.13 0.00", "H 2.62 1.57 0.00", "N 2.69 -1.49 -1.00", "N 5.27 0.00 -1.00", "N 0.09 0.01 -1.01", "N 5.27 3.00 -1.01", "N 2.68 1.50 -1.01", "H 5.25 -2.97 0.00", "H 0.07 3.00 0.01", "H 2.67 4.49 0.01", "H 0.09 -2.99 0.01", "H 7.84 1.48 0.01", "Ti 0.96 -1.48 -2.07", "Ti 6.12 1.50 -2.07", "Ti 3.54 0.01 -2.06", "Ti 0.95 1.50 -2.08", "Ti 3.55 3.00 -2.08", "N 5.27 -2.98 -1.01"]}, "run_times": ["the RPA on PBEsol's orbitals, in the DFT code, 2 runs (120 to 134 atoms): 220 to 231 s each on one H200.", "the RPA on PBEsol's orbitals, for the free adsorbate, in the DFT code (14 atoms): 30 s on one H200."]}